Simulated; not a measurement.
{"formula": "HfAl2", "space_group": "I4_1/amd", "property": "plasma frequency and Fermi velocity", "method": {"name": "r²SCAN", "program": "The DFT code and BoltzTraP2 26.3.1", "known_error": "In our tests on 28 metals, its plasma frequencies missed the measured ones by 13% in the median and were mostly too high, most of all in the magnets Fe and FeSn, at 1.7 and 2.6 times the measured."}, "notes": ["BoltzTraP2 interpolated the bands from 106 irreducible k-points. The sums over the Fermi surface are at 300 K, without spin–orbit coupling. The plasma frequency is Drude's, unscreened. All electrons are taken to have one mean free path λ, which isn't calculated. Correlations that make electrons heavier are left out."], "caution": "The crystal's structure or ground state is in some doubt; see the notes after the results.", "values": {"plasma_frequency_eV": 3.72, "rms_fermi_velocity_1e5_m_per_s": 6.39, "resistivity_times_mean_free_path_1e-16_ohm_m2": 24.2, "lowest_plasma_frequency_eV": 3.12, "highest_plasma_frequency_eV": 3.98, "resistivity_times_mean_free_path_along_best_axis_1e-16_ohm_m2": 20.5, "resistivity_times_mean_free_path_along_worst_axis_1e-16_ohm_m2": 37.7}, "structure": {"origin_choice": 2, "cell": {"a": 4.081, "c": 25.138}, "sites": [["Hf", "8e", 0, 0.25, 0.2978], ["Al", "8e", 0, 0.25, 0.1247], ["Al", "8e", 0, 0.25, 0.789]], "relaxed_in": "r²SCAN", "starting_structure": "a calculated one from the Alexandria database"}, "ground_state": {"method": "r²SCAN", "program": "dft", "energy_above_hull_meV_per_atom": 37, "magnetic_order": "none"}, "notes_on_the_results": {"notes": ["The plasma frequency is 3.98 eV in the ab plane and 3.12 along c, with a root mean square of 3.72. On their own k-mesh, these sums have 0.23 states per eV and atom at the Fermi level.", "The resistivity times λ is 20.5 × 10⁻¹⁶ Ω m² in the ab plane and 37.7 along c, with a harmonic mean of 24.2.", "The remaining notes are on the crystal's structure and ground state.", "The crystal lies 37 meV per atom above another structure of this formula, one from the Materials Project in space group P6_3/mmc."]}, "run_times": {"this_property": ["r²SCAN single point with band energies (12 atoms, 200 k-points, bands at 51 k-points): 31 s on 4 vCPUs (Intel Xeon).", "r²SCAN single point with band energies, 2 runs (12 atoms, 200 k-points): 10 s (bands at 106 k-points) and 17 s (bands at 320 k-points) on 16 vCPUs (Intel Xeon).", "BoltzTraP2, band interpolation and Boltzmann transport, 2 runs (12 atoms): 6 s (7 bands, 106 irreducible k-points) and 7 s (5 bands, 51 irreducible k-points) on 4 vCPUs (AMD EPYC).", "Together these used 10 vCPU-minutes."]}}